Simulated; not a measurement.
{"formula": "Rh4Zn2GaGe", "space_group": "P4/mmm", "property": "electric field gradients and quadrupole couplings", "method": {"name": "r²SCAN", "program": "dft", "known_error": "In our tests on 74 crystals, 83 quadrupole couplings of various elements lay typically 10% from the measured ones, and within 25% four times in five, though small ones can be far off."}, "notes": ["The gradients are for atoms at rest. Vzz is the tensor's principal value of largest size. A coupling is the size of eQVzz/h, for the isotope's tabulated quadrupole moment Q (Stone, IAEA, INDC(NDS)-0833, 2021). A site's number counts its element's sites in the structure's order."], "caution": "Some of these results are doubtful; see the notes after them.", "values": {"sites": {"Rh": {"Vzz_1e21_V_per_m2": 1.24, "asymmetry": 0.82}, "Zn1": {"Vzz_1e21_V_per_m2": -1.18, "asymmetry": 0.0, "isotope": "67Zn", "quadrupole_coupling_size_MHz": 3.47, "highest_NQR_line_MHz": 1.04}, "Zn2": {"Vzz_1e21_V_per_m2": 1.21, "asymmetry": 0.0, "isotope": "67Zn", "quadrupole_coupling_size_MHz": 3.57, "highest_NQR_line_MHz": 1.07}, "Ga": {"Vzz_1e21_V_per_m2": -0.23, "asymmetry": 0.0, "Vzz_axis": "along c", "isotope": "69Ga", "quadrupole_coupling_size_MHz": 0.953, "highest_NQR_line_MHz": 0.477}, "Ge": {"Vzz_1e21_V_per_m2": 0.32, "asymmetry": 0.0, "isotope": "73Ge", "quadrupole_coupling_size_MHz": 1.54, "highest_NQR_line_MHz": 0.256}}}, "structure": {"cell": {"a": 4.228, "c": 5.976}, "sites": [["Rh", "4i", 0, 0.5, 0.2466], ["Zn", "1a", 0, 0, 0], ["Zn", "1d", 0.5, 0.5, 0.5], ["Ga", "1b", 0, 0, 0.5], ["Ge", "1c", 0.5, 0.5, 0]], "relaxed_in": "r²SCAN", "starting_structure": "a calculated one from the Open Quantum Materials Database"}, "ground_state": {"method": "r²SCAN", "program": "dft", "energy_above_hull_meV_per_atom": 1, "magnetic_order": "none"}, "notes_on_the_results": {"notes": ["By Löwdin's projections, Ga's p orbital along the axis of Vzz holds 0.85 electrons, and the two across it 0.84 each on average. These counts move charge from anions to cations, so they compare only between sites with like neighbours, and to about 0.03 electron. In our tests an imbalance of under 0.2 electron followed the gradient poorly.", "At Rh, Zn1, Zn2 and Ge, a coarser mesh of k-points may change the gradient by up to a quarter, or by 0.04 × 10²¹ V/m² where it is small.", "Where the asymmetry is near 1, Vzz's sign and axis say little."]}, "run_times": {"this_property": ["r²SCAN single point with electric field gradients (8 atoms, 3,600 k-points): 18 s on 16 vCPUs (AMD EPYC).", "r²SCAN single point with electric field gradients (8 atoms, 1,694 k-points): 19 s on 4 vCPUs (AMD EPYC).", "r²SCAN single point (8 atoms, 810 k-points): 22 s on 4 vCPUs (AMD EPYC).", "Together these used 7.5 vCPU-minutes."]}}